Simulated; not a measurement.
{"series": "Core levels after adsorption of MoO2Cl2 on Si₀.₅Ge₀.₅(100)", "what_changes": "how the surface is ended", "about": "These values are gathered from the members' own records, and the series may have further members that aren't given here. A pair of members is compared in the methods that have both. The methods disagree on it if two put it in opposite orders, each by more than any stated margin, and it's otherwise too close to tell if one is within that margin. Signs are counted likewise. A percentage is null where the mean size is within the margin. Agreement between methods doesn't show that they're right.", "quantities": [{"quantity": "Mo 3d5/2 binding energy from the clean face's vacuum level, in eV", "methods_and_checks": ["Plane-wave PAW DFT in VASP 6.6.1, as the difference of total energies with and without a core hole, corrected on a surface for the hole's periodic images. Each functional takes the same structure, which r²SCAN+rVV10 in our DFT code relaxed, mostly from a learned potential's proposal. Each element's binding energies are tied to one measured line, so the functionals' agreement on their size shows little, and it's their changes between members that test them. The runs have a frozen core, and on our test molecules r²SCAN's 2p shifts of Al, Si, P and S were on average 6 to 7% larger than all-electron PySCF's, by up to 0.6 eV, and some metals' were off by as large a share or more. A small shift whose initial- and final-state parts nearly cancel can be off by a larger one. A member with unlike atoms of an element gives the sort that its note names. Unless the quantity names an element, that atom can be of another element from one member to the next, as the one that binds comes first. Outside metals each face has its own zero, its vacuum level, so a change of binding energy between faces includes that of their potentials, and spectra wouldn't show it as it stands. Members can differ in their site and coverage, and their own records have the known errors."], "members": [{"member": "bare Si₀.₅Ge₀.₅(100), with buckled dimers (p(2×2))", "note": "3d5/2 of Mo in MoO2Cl2, bonded to 2 O and 2 Cl, and to Ge of the surface; its own record has a doubt; its sort is unchecked against measurements. Its energy was slow to settle, probably as electrons drifted into a level that the hole pulls down, so every functional's value may include some or all of that transfer.", "r²SCAN": 235.45, "HSE06": 235.99, "PBEsol": 235.02}, {"member": "Si₀.₅Ge₀.₅(100), with OH on each dimer's Si and H on its Ge, on alternate sides of the row", "note": "3d5/2 of Mo in MoO2Cl2, bonded to 2 O and 2 Cl, and to O of the surface; its own record has a doubt; its sort is unchecked against measurements. Its energy was slow to settle, probably as electrons drifted into a level that the hole pulls down, so every functional's value may include some or all of that transfer.", "r²SCAN": 236.21, "HSE06": 237.05, "PBEsol": 235.74}], "agreement": {"margin": 0.1, "all methods": {"on_each_member's_sign": {"agree": 2, "disagree": 0}, "on_each_pair's_order": {"agree": 1, "disagree": 0}}, "HSE06 against r²SCAN": {"on_each_member's_sign": {"agree": 2, "disagree": 0}, "on_each_pair's_order": {"agree": 1, "disagree": 0}, "mean_difference": 0.69, "mean_absolute_difference_as_percent_of_the_mean_size": 0.3, "mean_absolute_difference_in_changes_between_members_as_percent_of_their_mean_size": 39.5}, "PBEsol against r²SCAN": {"on_each_member's_sign": {"agree": 2, "disagree": 0}, "on_each_pair's_order": {"agree": 1, "disagree": 0}, "mean_difference": -0.45, "mean_absolute_difference_as_percent_of_the_mean_size": 0.2, "mean_absolute_difference_in_changes_between_members_as_percent_of_their_mean_size": 5.3}}}, {"quantity": "shift from free MoO2Cl2's Mo bonded to 2 O and 2 Cl, in eV", "methods_and_checks": ["Plane-wave PAW DFT in VASP 6.6.1, as the difference of total energies with and without a core hole, corrected on a surface for the hole's periodic images. Each functional takes the same structure, which r²SCAN+rVV10 in our DFT code relaxed, mostly from a learned potential's proposal. Each element's binding energies are tied to one measured line, so the functionals' agreement on their size shows little, and it's their changes between members that test them. The runs have a frozen core, and on our test molecules r²SCAN's 2p shifts of Al, Si, P and S were on average 6 to 7% larger than all-electron PySCF's, by up to 0.6 eV, and some metals' were off by as large a share or more. A small shift whose initial- and final-state parts nearly cancel can be off by a larger one. A member with unlike atoms of an element gives the sort that its note names. Unless the quantity names an element, that atom can be of another element from one member to the next, as the one that binds comes first. Outside metals each face has its own zero, its vacuum level, so a change of binding energy between faces includes that of their potentials, and spectra wouldn't show it as it stands. Members can differ in their site and coverage, and their own records have the known errors."], "members": [{"member": "bare Si₀.₅Ge₀.₅(100), with buckled dimers (p(2×2))", "note": "3d5/2 of Mo in MoO2Cl2, bonded to 2 O and 2 Cl, and to Ge of the surface; counted from free MoO2Cl2's Mo bonded to 2 O and 2 Cl; its own record has a doubt; its sort is unchecked against measurements. Its energy was slow to settle, probably as electrons drifted into a level that the hole pulls down, so every functional's value may include some or all of that transfer.", "r²SCAN": -4.16, "HSE06": -4.29, "PBEsol": -4.12}, {"member": "Si₀.₅Ge₀.₅(100), with OH on each dimer's Si and H on its Ge, on alternate sides of the row", "note": "3d5/2 of Mo in MoO2Cl2, bonded to 2 O and 2 Cl, and to O of the surface; counted from free MoO2Cl2's Mo bonded to 2 O and 2 Cl; its own record has a doubt; its sort is unchecked against measurements. Its energy was slow to settle, probably as electrons drifted into a level that the hole pulls down, so every functional's value may include some or all of that transfer.", "r²SCAN": -3.41, "HSE06": -3.23, "PBEsol": -3.4}], "agreement": {"margin": 0.1, "all methods": {"on_each_member's_sign": {"agree": 2, "disagree": 0}, "on_each_pair's_order": {"agree": 1, "disagree": 0}}, "HSE06 against r²SCAN": {"on_each_member's_sign": {"agree": 2, "disagree": 0}, "on_each_pair's_order": {"agree": 1, "disagree": 0}, "mean_difference": 0.025, "mean_absolute_difference_as_percent_of_the_mean_size": 4.1, "mean_absolute_difference_in_changes_between_members_as_percent_of_their_mean_size": 41.3}, "PBEsol against r²SCAN": {"on_each_member's_sign": {"agree": 2, "disagree": 0}, "on_each_pair's_order": {"agree": 1, "disagree": 0}, "mean_difference": 0.025, "mean_absolute_difference_as_percent_of_the_mean_size": 0.7, "mean_absolute_difference_in_changes_between_members_as_percent_of_their_mean_size": 4.0}}}, {"quantity": "Cl 2p3/2 binding energy from the clean face's vacuum level, in eV", "methods_and_checks": ["Plane-wave PAW DFT in VASP 6.6.1, as the difference of total energies with and without a core hole, corrected on a surface for the hole's periodic images. Each functional takes the same structure, which r²SCAN+rVV10 in our DFT code relaxed, mostly from a learned potential's proposal. Each element's binding energies are tied to one measured line, so the functionals' agreement on their size shows little, and it's their changes between members that test them. The runs have a frozen core, and on our test molecules r²SCAN's 2p shifts of Al, Si, P and S were on average 6 to 7% larger than all-electron PySCF's, by up to 0.6 eV, and some metals' were off by as large a share or more. A small shift whose initial- and final-state parts nearly cancel can be off by a larger one. A member with unlike atoms of an element gives the sort that its note names. Unless the quantity names an element, that atom can be of another element from one member to the next, as the one that binds comes first. Outside metals each face has its own zero, its vacuum level, so a change of binding energy between faces includes that of their potentials, and spectra wouldn't show it as it stands. Members can differ in their site and coverage, and their own records have the known errors."], "members": [{"member": "bare Si₀.₅Ge₀.₅(100), with buckled dimers (p(2×2))", "note": "2p3/2 of Cl in MoO2Cl2, bonded to Mo, and to Si of the surface; its own record has a doubt; its sort is unchecked against measurements. Its energy was slow to settle, probably as electrons drifted into a level that the hole pulls down, so every functional's value may include some or all of that transfer.", "r²SCAN": 204.54, "HSE06": 204.55, "PBEsol": 204.44}, {"member": "Si₀.₅Ge₀.₅(100), with OH on each dimer's Si and H on its Ge, on alternate sides of the row", "note": "2p3/2 of Cl in MoO2Cl2, bonded to Mo; its own record has a doubt; its sort is unchecked against measurements. Its energy was slow to settle, probably as electrons drifted into a level that the hole pulls down, so every functional's value may include some or all of that transfer.", "r²SCAN": 203.96, "HSE06": 204.1, "PBEsol": 204.01}], "agreement": {"margin": 0.1, "all methods": {"on_each_member's_sign": {"agree": 2, "disagree": 0}, "on_each_pair's_order": {"agree": 1, "disagree": 0}}, "HSE06 against r²SCAN": {"on_each_member's_sign": {"agree": 2, "disagree": 0}, "on_each_pair's_order": {"agree": 1, "disagree": 0}, "mean_difference": 0.075, "mean_absolute_difference_as_percent_of_the_mean_size": 0.0, "mean_absolute_difference_in_changes_between_members_as_percent_of_their_mean_size": 22.4}, "PBEsol against r²SCAN": {"on_each_member's_sign": {"agree": 2, "disagree": 0}, "on_each_pair's_order": {"agree": 1, "disagree": 0}, "mean_difference": -0.025, "mean_absolute_difference_as_percent_of_the_mean_size": 0.0, "mean_absolute_difference_in_changes_between_members_as_percent_of_their_mean_size": 25.9}}}, {"quantity": "shift from free MoO2Cl2's Cl bonded to Mo, in eV", "methods_and_checks": ["Plane-wave PAW DFT in VASP 6.6.1, as the difference of total energies with and without a core hole, corrected on a surface for the hole's periodic images. Each functional takes the same structure, which r²SCAN+rVV10 in our DFT code relaxed, mostly from a learned potential's proposal. Each element's binding energies are tied to one measured line, so the functionals' agreement on their size shows little, and it's their changes between members that test them. The runs have a frozen core, and on our test molecules r²SCAN's 2p shifts of Al, Si, P and S were on average 6 to 7% larger than all-electron PySCF's, by up to 0.6 eV, and some metals' were off by as large a share or more. A small shift whose initial- and final-state parts nearly cancel can be off by a larger one. A member with unlike atoms of an element gives the sort that its note names. Unless the quantity names an element, that atom can be of another element from one member to the next, as the one that binds comes first. Outside metals each face has its own zero, its vacuum level, so a change of binding energy between faces includes that of their potentials, and spectra wouldn't show it as it stands. Members can differ in their site and coverage, and their own records have the known errors."], "members": [{"member": "bare Si₀.₅Ge₀.₅(100), with buckled dimers (p(2×2))", "note": "2p3/2 of Cl in MoO2Cl2, bonded to Mo, and to Si of the surface; counted from free MoO2Cl2's Cl bonded to Mo; its own record has a doubt; its sort is unchecked against measurements. Its energy was slow to settle, probably as electrons drifted into a level that the hole pulls down, so every functional's value may include some or all of that transfer.", "r²SCAN": -2.01, "HSE06": -2.04, "PBEsol": -2.13}, {"member": "Si₀.₅Ge₀.₅(100), with OH on each dimer's Si and H on its Ge, on alternate sides of the row", "note": "2p3/2 of Cl in MoO2Cl2, bonded to Mo; counted from free MoO2Cl2's Cl bonded to Mo; its own record has a doubt; its sort is unchecked against measurements. Its energy was slow to settle, probably as electrons drifted into a level that the hole pulls down, so every functional's value may include some or all of that transfer.", "r²SCAN": -2.58, "HSE06": -2.49, "PBEsol": -2.56}], "agreement": {"margin": 0.1, "all methods": {"on_each_member's_sign": {"agree": 2, "disagree": 0}, "on_each_pair's_order": {"agree": 1, "disagree": 0}}, "HSE06 against r²SCAN": {"on_each_member's_sign": {"agree": 2, "disagree": 0}, "on_each_pair's_order": {"agree": 1, "disagree": 0}, "mean_difference": 0.03, "mean_absolute_difference_as_percent_of_the_mean_size": 2.6, "mean_absolute_difference_in_changes_between_members_as_percent_of_their_mean_size": 21.1}, "PBEsol against r²SCAN": {"on_each_member's_sign": {"agree": 2, "disagree": 0}, "on_each_pair's_order": {"agree": 1, "disagree": 0}, "mean_difference": -0.05, "mean_absolute_difference_as_percent_of_the_mean_size": 3.1, "mean_absolute_difference_in_changes_between_members_as_percent_of_their_mean_size": 24.6}}}, {"quantity": "O 1s binding energy from the clean face's vacuum level, in eV", "methods_and_checks": ["Plane-wave PAW DFT in VASP 6.6.1, as the difference of total energies with and without a core hole, corrected on a surface for the hole's periodic images. Each functional takes the same structure, which r²SCAN+rVV10 in our DFT code relaxed, mostly from a learned potential's proposal. Each element's binding energies are tied to one measured line, so the functionals' agreement on their size shows little, and it's their changes between members that test them. The runs have a frozen core, and on our test molecules r²SCAN's 2p shifts of Al, Si, P and S were on average 6 to 7% larger than all-electron PySCF's, by up to 0.6 eV, and some metals' were off by as large a share or more. A small shift whose initial- and final-state parts nearly cancel can be off by a larger one. A member with unlike atoms of an element gives the sort that its note names. Unless the quantity names an element, that atom can be of another element from one member to the next, as the one that binds comes first. Outside metals each face has its own zero, its vacuum level, so a change of binding energy between faces includes that of their potentials, and spectra wouldn't show it as it stands. Members can differ in their site and coverage, and their own records have the known errors."], "members": [{"member": "bare Si₀.₅Ge₀.₅(100), with buckled dimers (p(2×2))", "note": "1s of O in MoO2Cl2, bonded to Mo, and to Si of the surface; its own record has a doubt; its sort is unchecked against measurements. Its energy was slow to settle, probably as electrons drifted into a level that the hole pulls down, so every functional's value may include some or all of that transfer.", "r²SCAN": 536.05, "HSE06": 536.01, "PBEsol": 536.05}, {"member": "Si₀.₅Ge₀.₅(100), with OH on each dimer's Si and H on its Ge, on alternate sides of the row", "note": "1s of O in MoO2Cl2, bonded to Mo; its own record has a doubt; its sort is unchecked against measurements. Its energy was slow to settle, probably as electrons drifted into a level that the hole pulls down, so every functional's value may include some or all of that transfer.", "r²SCAN": 535.14, "HSE06": 535.39, "PBEsol": 535.23}], "agreement": {"margin": 0.1, "all methods": {"on_each_member's_sign": {"agree": 2, "disagree": 0}, "on_each_pair's_order": {"agree": 1, "disagree": 0}}, "HSE06 against r²SCAN": {"on_each_member's_sign": {"agree": 2, "disagree": 0}, "on_each_pair's_order": {"agree": 1, "disagree": 0}, "mean_difference": 0.105, "mean_absolute_difference_as_percent_of_the_mean_size": 0.0, "mean_absolute_difference_in_changes_between_members_as_percent_of_their_mean_size": 31.9}, "PBEsol against r²SCAN": {"on_each_member's_sign": {"agree": 2, "disagree": 0}, "on_each_pair's_order": {"agree": 1, "disagree": 0}, "mean_difference": 0.045, "mean_absolute_difference_as_percent_of_the_mean_size": 0.0, "mean_absolute_difference_in_changes_between_members_as_percent_of_their_mean_size": 9.9}}}, {"quantity": "shift from free MoO2Cl2's O bonded to Mo, in eV", "methods_and_checks": ["Plane-wave PAW DFT in VASP 6.6.1, as the difference of total energies with and without a core hole, corrected on a surface for the hole's periodic images. Each functional takes the same structure, which r²SCAN+rVV10 in our DFT code relaxed, mostly from a learned potential's proposal. Each element's binding energies are tied to one measured line, so the functionals' agreement on their size shows little, and it's their changes between members that test them. The runs have a frozen core, and on our test molecules r²SCAN's 2p shifts of Al, Si, P and S were on average 6 to 7% larger than all-electron PySCF's, by up to 0.6 eV, and some metals' were off by as large a share or more. A small shift whose initial- and final-state parts nearly cancel can be off by a larger one. A member with unlike atoms of an element gives the sort that its note names. Unless the quantity names an element, that atom can be of another element from one member to the next, as the one that binds comes first. Outside metals each face has its own zero, its vacuum level, so a change of binding energy between faces includes that of their potentials, and spectra wouldn't show it as it stands. Members can differ in their site and coverage, and their own records have the known errors."], "members": [{"member": "bare Si₀.₅Ge₀.₅(100), with buckled dimers (p(2×2))", "note": "1s of O in MoO2Cl2, bonded to Mo, and to Si of the surface; counted from free MoO2Cl2's O bonded to Mo; its own record has a doubt; its sort is unchecked against measurements. Its energy was slow to settle, probably as electrons drifted into a level that the hole pulls down, so every functional's value may include some or all of that transfer.", "r²SCAN": -2.35, "HSE06": -2.43, "PBEsol": -2.41}, {"member": "Si₀.₅Ge₀.₅(100), with OH on each dimer's Si and H on its Ge, on alternate sides of the row", "note": "1s of O in MoO2Cl2, bonded to Mo; counted from free MoO2Cl2's O bonded to Mo; its own record has a doubt; its sort is unchecked against measurements. Its energy was slow to settle, probably as electrons drifted into a level that the hole pulls down, so every functional's value may include some or all of that transfer.", "r²SCAN": -3.26, "HSE06": -3.05, "PBEsol": -3.24}], "agreement": {"margin": 0.1, "all methods": {"on_each_member's_sign": {"agree": 2, "disagree": 0}, "on_each_pair's_order": {"agree": 1, "disagree": 0}}, "HSE06 against r²SCAN": {"on_each_member's_sign": {"agree": 2, "disagree": 0}, "on_each_pair's_order": {"agree": 1, "disagree": 0}, "mean_difference": 0.065, "mean_absolute_difference_as_percent_of_the_mean_size": 5.2, "mean_absolute_difference_in_changes_between_members_as_percent_of_their_mean_size": 31.9}, "PBEsol against r²SCAN": {"on_each_member's_sign": {"agree": 2, "disagree": 0}, "on_each_pair's_order": {"agree": 1, "disagree": 0}, "mean_difference": -0.02, "mean_absolute_difference_as_percent_of_the_mean_size": 1.4, "mean_absolute_difference_in_changes_between_members_as_percent_of_their_mean_size": 8.8}}}]}